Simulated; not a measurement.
{"formula": "Nd(SO4)(OH)", "space_group": "P2_1/c", "property": "point defect", "of": {"defect": "Ca on Nd's site"}, "method": {"name": "r²SCAN supercell at one k-point, searched from several starting structures in PBEsol, relaxed in VASP, given its energies by single points in our DFT code, corrected for its size, and set against HSE06's band edges", "program": "VASP 6.6.1 for the supercells' structures, with our DFT code for their energies, our DFT code for the band edges and the permittivity, and pydefect 0.10.1 for the correction", "known_error": "Twenty-four acceptors' levels were 0.26 eV from measured ones on average, and mostly too deep, and localised holes were up to 0.8 eV too deep; formation energies were 0.5 eV off for Schottky and Frenkel pairs, nearly all in halides, and a like calculation of neutral oxygen vacancies was 0.8 eV off. All those tests but the oxygen vacancies' had VASP's energies for the supercells, and not our DFT code's. The cells weren't relaxed again in our DFT code, which would usually change the energies only slightly. A capture's relaxation and emission peak are more sensitive to that."}, "notes": ["Charges from +1 to −1 were calculated, in a supercell of 128 atoms whose images lie 9.6 Å apart. There, at one mean-value k-point, away from Γ, VASP relaxed ten defect structures with PBEsol, and then, with r²SCAN, the best at each charge that the defect held. A relaxation stops, often at its first step in the second functional, once it is predicted to gain under 4 meV more in the first or 8 meV in the second, and that gain is counted. One that runs out of steps may have up to 50 meV left. The size correction (after Kumagai and Oba) uses a static permittivity of 7.7 to 10.5 by axis.", "Aligned by the mean electrostatic potential, HSE06's valence-band top lies 0.83 eV below r²SCAN's, and its conduction-band bottom 0.35 eV above r²SCAN's, whose gap is 6.21 eV with the supercell's settings. The 4f electrons of Nd are held in the core, so any band edge, level or trapping that they would bring is left out. Unless it is said below, a deep level stays put while those edges move, so its depth changes by that edge's shift.", "The remaining notes are on the crystal's structure and ground state.", "Nd is calculated as trivalent, with its 4f electrons held in the core, so their moment and levels are left out. Its PAW file is pslibrary's, regenerated with an added f projector that was set by agreement with VASP.", "The gap in r²SCAN is usually too narrow, but the 4f levels that are left out, above all Pr's and Tb's, can really lie inside a wide gap, and make the real one narrower still."], "caution": "Some of these results are doubtful; see the notes after them.", "structure": {"cell": {"a": 4.491, "b": 12.491, "c": 7.043, "beta": 111.34}, "sites": [["Nd", "4e", 0.1642, 0.0644, 0.3019], ["H", "4e", 0.2101, 0.6543, 0.9742], ["S", "4e", 0.4052, 0.1455, 0.8869], ["O", "4e", 0.198, 0.0687, 0.9488], ["O", "4e", 0.2278, 0.2455, 0.8185], ["O", "4e", 0.2363, 0.5852, 0.0413], ["O", "4e", 0.3014, 0.6654, 0.4386], ["O", "4e", 0.4717, 0.0963, 0.7157]], "relaxed_in": "r²SCAN", "starting_structure": "a measured one from the Crystallography Open Database"}, "values": {"host_band_gap_eV": 7.38, "stable_charges": [0, -1], "further_charges_may_be_stable": true, "transition_levels": [{"charges": "0/-1", "above_valence_band_eV": 1.83, "below_conduction_band_eV": 5.55, "kind": "hole localised at the defect"}], "formation_energy_with_fermi_level_at_valence_band_top_eV": {"0": 1.85, "-1": 3.68}, "formation_energy_with_fermi_level_in_mid_gap_eV": -0.01, "growth_for_these_energies": {"favours_the_defect": "most", "chemical_potentials_from_elements_at_0_K_eV": {"Ca": -6.41, "Nd": -8.14}, "in_equilibrium_with": ["O₂ gas at 1000 K and 1 bar", "solid H₂O from the Materials Project", "solid CaSO₄ from the Materials Project"]}, "unpaired_electrons_outside_4f_shells": {"0": 1, "-1": 0}, "capture_of_a_carrier": {"charge_before": 0, "captures": "electron", "zero_phonon_line_eV": 5.55, "relaxation_energy_eV": 1.79, "mean_phonon_energy_meV": 71, "huang_rhys_factor": null, "classical_barrier_to_nonradiative_capture_eV": 1.97, "emission_peak_if_radiative_eV": 3.76, "emission_width_at_300_K_eV": 0.9}}, "ground_state": {"method": "r²SCAN", "program": "our DFT code", "energy_above_hull_meV_per_atom": 0, "magnetic_order_without_4f_moments": "none"}, "notes_on_the_results": {"notes": ["The formation energies and levels are from single points in our DFT code with r²SCAN, at the same k-point, on the structures that VASP relaxed: the perfect cell's and the defect's at charges of +1, 0 and −1, and also as the trapped hole distorts it. The elements' energies are our DFT code's too, as the chemical potentials are. The structures, the spins, the orbitals that decide which states count and the relaxation that follows a capture are VASP's. So are r²SCAN's own gap and band edges above, and the energy by which the perfect crystal traps a carrier, which therefore compares only roughly with the energies here. Our DFT code holds the 4f electrons of Nd in the core too, with an f projector that was set by agreement with VASP.", "At the level (0/−1) the hole is localised on a single O (one with 1 Ca, 1 H and 2 Nd neighbours). Its energy is taken from the orbital that it empties, in the distorted cell with that orbital filled, since r²SCAN would spread it out, and moves with the valence-band top from r²SCAN to HSE06. It isn't known whether the defect can turn positive, since no starting structure put a second hole into the first one's distortion.", "At a charge of −1, it has 9 O at 2.38 to 2.88 Å and 2 H at 2.89 to 2.92 Å, where Nd had 9 O at 2.39 to 2.76 Å and 2 H at 2.91 Å. At a charge of 0 the defect has the localised hole. 84% of its orbital is on one O, with 7% on another O nearby. The first O's bond to H, of 0.97 Å, lengthens by 0.02 Å, its 2 bonds to Nd, of 2.40 to 2.45 Å, lengthen by between 0.19 and 0.25 Å, and its bond to Ca, of 2.48 Å, lengthens by 0.59 Å. The O moves 0.37 Å relative to those neighbours.", "At a charge of 0 the defect can capture an electron from the conduction-band bottom, which frees 5.55 eV. The atoms then move, by 5.2 amu^½ Å in mass-weighted distance, and give 1.79 eV to phonons, so the emission peaks at 3.76 eV. Of that relaxation, 0.35 eV is the correction for the cell's size, mostly for the ions' polarisation beyond it. The motion and its forces are only those within the cell. By the forces that set off that motion, the phonons' mean energy is 71 meV, and so the Huang–Rhys factor is 25. That makes the band 0.84 eV wide at half its height in the cold, and 0.90 eV at 300 K. The two states' parabolas cross 2.0 eV up, which is the classical barrier to capture without light. Any error in HSE06's gap passes into these energies. Stiff modes rule the phonons' mean energy, and far softer ones the atoms' motion, so that Huang–Rhys factor can't be trusted. The electron is taken from its band's edge, though by this method it first traps itself in this crystal, by 0.84 eV, which would lower the zero-phonon line by as much. In our tests in GaN, this method's emission peaks were 0.15 to 0.9 eV too low.", "By this method a hole also traps itself in the perfect crystal, by 1.08 eV, so no more than the rest of its depth binds it to the defect.", "With the Fermi level at the valence-band top, the formation energy is 3.14 eV at a charge of +1. By these runs that charge is never stable, and in a larger cell the defect may not keep it.", "H₂ and O₂ are taken as no richer than at 1000 K and 1 bar, and all else is at 0 K. With the Fermi level less than 3.70 eV below the conduction-band bottom its energy is below zero, so it would form until it had pushed the Fermi level back.", "Only the nearest neighbours are listed, so longer bonds may be left out. HSE06 often makes so wide a gap too narrow, by a few tenths of an eV or, in the widest, by over 2 eV, so levels may lie further from one edge or both than is given, and one just inside the true gap may be missed. The edges' error also passes into the formation energies of charged states, and of those with a shallow or localised carrier."]}, "run_times": {"this_property": ["Our DFT code, r²SCAN single point (32 atoms, 24 k-points): 28 s on 4 vCPUs (Intel Xeon).", "Our DFT code, HSE06 single point with band energies (32 atoms, 12 k-points, bands at 4 k-points): 2.2 min on 16 vCPUs (Intel Xeon).", "Our DFT code, r²SCAN single point with band energies (32 atoms, 56 k-points, bands at 4 k-points): 10 s on 16 vCPUs (Intel Xeon).", "Our DFT code, r²SCAN DFPT Γ-point phonons, permittivity and Born charges with their ground state (32 atoms, 24 k-points): 18 min on 16 vCPUs (Intel Xeon).", "pydefect, finite-size charge corrections, 17 runs: 2 to 5 s each on 4 vCPUs, summing to 46 s.", "Our DFT code, r²SCAN single point, 5 runs (128 atoms, 1 k-point): from 19 s (charged cell) to 1.9 min (spin-polarised) on 16 vCPUs (Intel Xeon), summing to 4.6 min.", "Our DFT code, r²SCAN single point with band energies (32 atoms, 56 k-points, bands at 14 k-points): 38 s on 16 vCPUs (Intel Xeon).", "Its runs, timed or not, include those on the perfect crystal, and any on an element, but not those behind its hull of competing phases."]}}